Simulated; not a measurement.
{"formula": "Sr2Fe4CP3", "space_group": "Amm2", "property": "plasma frequency and Fermi velocity", "method": {"name": "r²SCAN", "program": "The DFT code and BoltzTraP2 26.3.1", "known_error": "In our tests on 28 metals, its plasma frequencies missed the measured ones by 13% in the median and were mostly too high, most of all in the magnets Fe and FeSn, at 1.7 and 2.6 times the measured."}, "notes": ["BoltzTraP2 interpolated the bands from 333 irreducible k-points. The sums over the Fermi surface are at 300 K, without spin–orbit coupling. The plasma frequency is Drude's, unscreened. All electrons are taken to have one mean free path λ, which isn't calculated. Correlations that make electrons heavier are left out.", "These are the figures of the magnetic order that is given, and can change much with that order.", "The remaining notes are on the crystal's structure and ground state.", "r²SCAN puts the magnetic metals Cr, Fe and Co too low in energy beside many of their compounds, so one that has been made can seem unstable, most of all where that element is among its competing phases.", "r²SCAN can give a metal moments that are too large, or that the real one lacks, and can choose the wrong order."], "values": {"plasma_frequency_eV": 1.57, "rms_fermi_velocity_1e5_m_per_s": 2.25, "resistivity_times_mean_free_path_1e-16_ohm_m2": 47.3, "lowest_plasma_frequency_eV": 0.98, "highest_plasma_frequency_eV": 2.12, "resistivity_times_mean_free_path_along_best_axis_1e-16_ohm_m2": 27.0, "resistivity_times_mean_free_path_along_worst_axis_1e-16_ohm_m2": 112}, "structure": {"cell": {"a": 5.247, "b": 5.339, "c": 11.777}, "sites": [["Sr", "2a", 0, 0, 0], ["Sr", "2b", 0.5, 0, 0.5022], ["Fe", "8f", 0.2399, 0.2419, 0.7413], ["C", "2a", 0, 0, 0.6788], ["P", "2a", 0, 0, 0.355], ["P", "2b", 0.5, 0, 0.1411], ["P", "2b", 0.5, 0, 0.8457]], "relaxed_in": "r²SCAN", "starting_structure": "a calculated one, made by putting other elements into a structure from the Materials Project or the Crystallography Open Database and relaxing it with the learned potential PET-OMat"}, "ground_state": {"method": "r²SCAN", "program": "dft", "energy_above_hull_meV_per_atom": 110, "magnetic_order": "antiferromagnetic"}, "notes_on_the_results": {"notes": ["The plasma frequency is 2.12 eV along b, 1.37 along c and 0.98 along a, with a root mean square of 1.57. On their own k-mesh, these sums have 0.31 states per eV and atom at the Fermi level.", "The resistivity times λ is 27.0 × 10⁻¹⁶ Ω m² along b, 57.0 along c and 112 along a, with a harmonic mean of 47.3."]}, "run_times": {"this_property": ["r²SCAN single point with band energies, 5 runs (20 atoms, 320 k-points, spin-polarised): from 71 s (bands at 56 k-points) to 3.6 min (bands at 333 k-points) on 16 vCPUs, summing to 13 min.", "BoltzTraP2, band interpolation and Boltzmann transport, 3 runs (20 atoms, 12 bands): from 4 s (56 irreducible k-points) to 5 s (333 irreducible k-points) on 4 vCPUs (Intel Xeon), summing to 13 s.", "Together these used 3.5 vCPU-hours."]}}